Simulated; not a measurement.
{"material": "amorphous Ga₂₈Sb₁₂Se₆₀", "nominal_atomic_percent": {"Ga": 28.0, "Sb": 12.0, "Se": 60.0}, "how_its_cells_were_made": "A learned potential (a NEP) cooled 6 melts of about 100 atoms (starting temperature 1200 K) at 0.7 K/ps, under 0.3 GPa, and another, PET-MAD, annealed them. VASP, in r²SCAN+rVV10 without spin, then relaxed each glass's atoms and volume at 0 K. The melts were cooled under a load, which was chosen to bring six trial glasses near their measured densities. So fast a quench leaves more disorder than a real glass has, and the composition may really crystallise or unmix.", "cell": "Number 3 of 6. One cell's values scatter about the glass's.", "atoms_in_the_cell": {"Ga": 28, "Sb": 12, "Se": 60}, "structure": {"method": "A learned potential's quench, last relaxed in r²SCAN+rVV10 by our DFT code.", "cubic_cell_side_angstrom": 14.024, "positions_angstrom": {"Ga": [[2.61, 11.65, 3.43], [5.34, 7.05, 8.27], [2.07, 7.11, 10.21], [13.84, 2.86, 1.24], [3.79, 4.17, 10.44], [6.31, 3.3, 4.0], [7.99, 13.52, 7.52], [11.23, 11.04, 11.72], [0.03, 5.76, 2.17], [11.66, 8.55, 3.0], [0.46, 13.77, 7.23], [6.57, 10.27, 0.01], [7.42, 2.45, 10.26], [4.3, 13.34, 6.92], [13.09, 6.06, 8.53], [5.4, 6.89, 4.45], [13.51, 9.97, 8.77], [2.17, 4.97, 13.42], [13.53, 13.27, 10.12], [10.08, 8.5, 13.43], [6.2, 13.8, 4.33], [5.05, 7.35, 11.89], [1.62, 8.57, 3.91], [7.65, 0.69, 1.66], [12.9, 11.18, 5.37], [6.57, 13.36, 12.07], [9.38, 1.88, 13.22], [12.47, 0.12, 13.58]], "Sb": [[13.65, 10.8, 0.97], [3.66, 12.55, 0.05], [11.78, 3.79, 6.65], [8.4, 8.24, 5.36], [1.19, 10.88, 12.44], [10.68, 1.11, 9.28], [9.7, 5.73, 9.48], [7.82, 7.24, 1.45], [3.16, 4.55, 3.46], [10.15, 1.57, 3.72], [6.25, 10.32, 8.67], [3.21, 0.87, 10.11]], "Se": [[1.32, 10.56, 5.29], [3.36, 8.85, 11.11], [11.53, 1.85, 12.25], [2.19, 13.52, 1.99], [3.02, 6.77, 5.0], [2.55, 0.95, 7.21], [5.48, 8.12, 0.13], [12.53, 4.78, 0.67], [1.98, 2.75, 0.29], [0.72, 5.98, 11.81], [4.55, 9.02, 7.22], [9.64, 9.39, 11.31], [11.28, 12.5, 9.83], [4.6, 12.29, 9.01], [10.94, 6.3, 7.15], [5.16, 2.51, 9.31], [9.35, 6.27, 13.6], [8.7, 3.49, 8.51], [11.83, 10.0, 7.15], [8.41, 13.66, 13.65], [8.41, 13.29, 3.48], [8.72, 9.73, 1.09], [2.6, 9.67, 2.05], [7.89, 11.26, 6.88], [12.01, 5.1, 10.44], [13.4, 1.31, 8.89], [12.37, 8.46, 0.59], [4.5, 5.03, 12.56], [0.16, 4.49, 7.07], [6.87, 6.14, 6.26], [13.54, 7.32, 4.01], [1.01, 11.88, 8.8], [9.1, 2.7, 1.52], [4.62, 12.03, 4.89], [9.87, 6.94, 3.53], [6.18, 11.05, 11.86], [2.17, 6.41, 1.35], [5.65, 11.89, 1.52], [8.52, 3.23, 4.93], [7.67, 3.3, 12.41], [13.35, 13.54, 5.22], [7.92, 0.05, 10.03], [0.67, 7.89, 8.33], [6.22, 0.83, 6.52], [6.73, 7.06, 10.2], [0.5, 13.53, 12.3], [10.18, 0.2, 6.88], [11.86, 3.99, 4.0], [4.68, 0.67, 12.79], [12.82, 0.77, 1.78], [11.41, 11.98, 13.94], [1.79, 2.92, 10.64], [0.21, 3.62, 3.68], [3.35, 5.66, 8.62], [5.53, 1.4, 2.59], [6.44, 8.94, 3.8], [11.33, 10.8, 3.58], [4.5, 3.53, 5.55], [5.61, 5.22, 2.57], [13.2, 9.65, 11.23]]}}, "density": {"method": "The volume that VASP's r²SCAN+rVV10 gave after the learned potential's quench.", "known_error": "It was about 4% under the measured density in 32 chalcogenide glasses and films.", "g_per_cm3": 4.91}, "thermal_conductivity": {"method": "Calculated by the harmonic theory of Allen and Feldman, in r²SCAN+rVV10 without spin, by our plane-wave PAW DFT code. That relaxed the cell's atoms again at its volume, to 0.003 eV/Å, and found its force constants by perturbation theory, at 420 eV and Γ. They were interpolated to 4×4×4 wavevectors, with the long-ranged forces of the Born charges. A mode's diffusivity sums its couplings to the others by the heat flux, and we gave that sum's delta function a Gaussian's standard deviation of 0.43 meV, which is four spacings of the lower half of the modes. The modes have Bose–Einstein statistics, and the structure is frozen at every temperature. Anharmonicity, the long free paths of sound waves, any electrons' heat and a film's interfaces are left out.", "known_error": "It usually reads low, and it failed its check on changes. For about 35 chalcogenide glasses and films at room temperature, it gave a median of about 0.75 of the measured value, and 0.6 to 1.15 for eight in ten. Most bulk selenides read about 0.7, as did Ge₂Sb₂Te₅, the best-measured film, while one laboratory's films and two Te-rich glasses mostly read high. It followed the changes among bulk Ge–Ga–Se glasses, but among like tellurides it did worse than assuming none. Other temperatures are unchecked, and many such glasses soften or crystallise below 600 K.", "at_300_k_w_per_m_k": 0.188, "along_x_y_and_z_at_300_k_w_per_m_k": [0.192, 0.177, 0.194], "by_temperature_w_per_m_k": {"100 K": 0.163, "150 K": 0.177, "200 K": 0.183, "250 K": 0.186, "300 K": 0.188, "400 K": 0.19, "500 K": 0.191, "600 K": 0.191}}, "dielectric_response": {"method": "Perturbation theory in r²SCAN+rVV10 by our DFT code, on one shifted k-point, with the ions' part from the harmonic modes at Γ. One soft mode can dominate that part in a cell.", "known_error": "These weren't checked against measurements, and defect levels in a quenched cell's gap can inflate them. In 99 chalcogenide cells the electronic constant was a median 6% above that of a method in VASP, and the static one 9%. In this cell, the program warned that the k-points may be too few for this response.", "electronic_dielectric_constant": 7.84, "static_dielectric_constant": 15.3, "mean_born_charges_e": {"Ga": 2.5, "Sb": 2.94, "Se": -1.75}}, "run_times": ["r²SCAN+rVV10 relaxation, perturbation theory with a field and Allen–Feldman sums in our DFT code (100 atoms): 3,741 s on 16 vCPUs (AMD EPYC)."]}